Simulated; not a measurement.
{"formula": "Zn4SeS3", "space_group": "R3m", "property": "point defect", "of": {"defect": "Se vacancy"}, "method": {"name": "DD-RSH-CAM supercell at one k-point, with the atoms held where r²SCAN left them after a search in PBEsol, and corrected for its size", "program": "VASP 6.6.1, with our DFT code for the band gap and the permittivities, and pydefect 0.10.1 for the correction", "known_error": "Seven anion vacancies' levels were 0.2 eV from measured ones on average."}, "notes": ["Only the nearest neighbours are listed, so longer bonds may be left out.", "The remaining notes are on the crystal's structure and ground state.", "The gap in r²SCAN is typically 20 to 30% too narrow, by our tests."], "caution": "Some of these results are doubtful; see the notes after them.", "values": {"host_band_gap_eV": 3.34, "stable_charges": [2, 0, -2], "further_charges_may_be_stable": true, "transition_levels": [{"charges": "+2/0", "above_valence_band_eV": 1.41, "below_conduction_band_eV": 1.93}, {"charges": "0/-2", "above_valence_band_eV": 3.07, "below_conduction_band_eV": 0.27}]}, "structure": {"cell": {"a": 3.859, "c": 37.837}, "sites": [["Zn", "3a", 0, 0, 0], ["Zn", "3a", 0, 0, 0.2445], ["Zn", "3a", 0, 0, 0.4963], ["Zn", "3a", 0, 0, 0.748], ["Se", "3a", 0, 0, 0.3092], ["S", "3a", 0, 0, 0.0615], ["S", "3a", 0, 0, 0.558], ["S", "3a", 0, 0, 0.8097]], "relaxed_in": "r²SCAN", "starting_structure": "a calculated one from the Alexandria database"}, "ground_state": {"method": "r²SCAN", "program": "our DFT code", "energy_above_hull_meV_per_atom": 10, "magnetic_order": "none"}, "notes_on_the_results": {"notes": ["Charges from +2 to −4 were calculated, in a supercell of 56 atoms whose images lie 10.2 Å apart. There, at one mean-value k-point, away from Γ, VASP relaxed 20 defect structures with PBEsol, and then, with r²SCAN, the best at each charge that the defect held. A relaxation stops, often at its first step in the second functional, once it is predicted to gain under 4 meV more in the first or 8 meV in the second, and that gain is counted. One that runs out of steps may have up to 50 meV left. The size correction (after Kumagai and Oba) uses a static permittivity of 8.8.", "VASP then ran DD-RSH-CAM on five of the defect's structures and on the perfect cell, with the atoms held. Those are the states that were stable in r²SCAN or might become so, and the hybrid hasn't tested any other charge. The valence-band top is the perfect cell's highest level, moved by r²SCAN's step from its k-point to the true top, and the gap of 3.3 eV is DD-RSH-CAM's by our DFT code. DD-RSH-CAM's share of exact exchange falls from 100% at short range to 18% at long range, which is the inverse of the crystal's electronic permittivity, and is half way between at 0.4 Å.", "As the Fermi level rises through the gap, the defect's charge goes from +2 to 0, then −2. (+2/0) lies 1.41 eV above the valence-band top and 1.93 eV below the conduction-band bottom. It takes more than one electron at once (negative U), and there the charge +1 lies 0.39 eV higher. (0/−2) lies 3.07 eV above the valence-band top and 0.27 eV below the conduction-band bottom. It takes more than one electron at once, but there the charge −1 lies 0.01 eV higher, so near that a negative U isn't shown.", "Counting from the valence-band top, the study from r²SCAN's energies, in HSE06's gap of 2.7 eV, has (+2/0) at 0.98 eV; (0/−2) at 2.39 eV. That puts (+2/0) 1.74 eV and (0/−2) 0.33 eV below HSE06's conduction-band bottom.", "At a charge of +2, its 4 nearest Zn (at first 2.41 to 2.45 Å away) move about 0.5 Å outwards. At a charge of 0, its 4 nearest Zn (at first 2.41 to 2.45 Å away) move by up to 0.5 Å outwards and 0.6 Å inwards. At a charge of −2, one Zn atom nearby moves 1.4 Å towards the site, and then has 3 Zn at 2.39 to 2.85 Å and 2 Se at 2.66 Å, while one other Zn atom moves 0.7 Å towards the site.", "That near the conduction-band bottom, and at so high a charge, (0/−2) may not lie in the gap at all, given the error of the correction for the cell's size."]}, "run_times": {"this_property": ["Our DFT code, r²SCAN DFPT permittivity and Born charges with their ground state (8 atoms, 98 k-points, 392-point k-mesh for the density and further k-points of its own for the field's response): 23 s on 16 vCPUs (AMD EPYC).", "Our DFT code, RPA@r²SCAN dielectric matrix at one q-point with its ground state (8 atoms, 4 k-points, 679 empty bands, 150 eV screening cutoff): 6 s on 16 vCPUs (AMD EPYC).", "Our DFT code, DD-RSH-CAM single point (8 atoms, 100 k-points): 17 min on 16 vCPUs (Intel Xeon).", "Our DFT code, r²SCAN single point (8 atoms, 100 k-points): 6 s on 4 vCPUs (AMD EPYC).", "Our DFT code, HSE06 single point (8 atoms, 100 k-points): 10 min on 16 vCPUs (AMD EPYC).", "Our DFT code, r²SCAN single point with band energies (8 atoms, 128 k-points, bands at 4 k-points): 7 s on 4 vCPUs (Intel Xeon 6975P-C).", "Our DFT code, r²SCAN DFPT Γ-point phonons, permittivity and Born charges with their ground state (8 atoms, 98 k-points, 392-point k-mesh for the density and further k-points of its own for the field's response): 34 s on 16 vCPUs (AMD EPYC).", "pydefect, finite-size charge corrections, 26 runs: 2 to 4 s each on 4 vCPUs, summing to 67 s.", "Its runs, timed or not, include those on the perfect crystal, and the semilocal search for the defect's structures."]}}